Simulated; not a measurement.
{"formula": "Cs2Cu2HfTe4", "space_group": "C222", "property": "refractive index and optical absorption", "method": {"name": "r²SCAN+rVV10 by independent particles, moved to HSE06's gap, without excitons, local fields, phonons or spin–orbit coupling", "program": "dft", "known_error": "In our tests on 54 crystals with direct gaps over 1.2 eV, it missed the refractive index measured below the gap by 3% on average, while Abbe numbers were about a quarter too high, and absorption near the edge was often only half the measured."}, "notes": ["If p, d or f levels of Te form a band edge, spin–orbit coupling mixes them, which can shrink the spread between polarisations.", "The onsets share the error of HSE06's gap. In our tests on nine compounds of Cu with an early transition metal, HSE06 was usually too wide, by 0.3 eV on average, and in two such oxides of Ag it was within 0.25.", "Coordinates of k are in the reciprocal axes of the conventional cell.", "The remaining notes are on the crystal's structure and ground state.", "r²SCAN+rVV10 puts Cu's and Ag's filled d levels too high, so such a compound's gap is typically 0.6 to 1.1 eV too narrow, and can close."], "caution": "Some of these results are doubtful; see the notes after them.", "structure": {"cell": {"a": 6.213, "b": 15.337, "c": 6.21}, "sites": [["Cs", "4k", 0.25, 0.25, 0.2495], ["Cu", "2a", 0, 0, 0], ["Cu", "2c", 0.5, 0, 0.5], ["Hf", "2b", 0, 0.5, 0], ["Te", "8l", 0.2426, 0.0974, 0.7427]], "relaxed_in": "r²SCAN+rVV10", "starting_structure": "a calculated one, made by putting other elements into a structure from the Materials Project or the Crystallography Open Database and relaxing it with the learned potential PET-OMat"}, "values": {"refractive_index_at_long_wavelengths": 2.5, "electronic_permittivity": 6.27, "refractive_index_at_589_nm": 2.76, "refractive_index_at_589_nm_by_polarisation": {"along a": 2.81, "along b": 2.65, "along c": 2.8}, "birefringence_at_long_wavelengths": 0.111, "birefringence_at_589_nm": 0.16, "abbe_number": null, "onset_of_direct_absorption_at_1_per_μm_eV": 2.5, "onset_above_band_gap_eV": 0.52, "onset_of_direct_absorption_at_10_per_μm_eV": 3.11, "direct_absorption_at_589_nm_per_μm": 0, "efficiency_of_an_ideal_solar_cell_0.5_μm_thick_by_direct_absorption_percent": 9.4}, "ground_state": {"method": "r²SCAN+rVV10", "program": "dft", "energy_above_hull_meV_per_atom": 0, "magnetic_order": "none"}, "notes_on_the_results": {"notes": ["Every transition is moved up by 0.66 eV, which makes the least direct gap 2.47 eV, as in HSE06. The band gap in HSE06 is 1.98 eV, and without phonons nothing is absorbed between the two.", "The transition across r²SCAN+rVV10's least direct gap, at the zone-boundary point k = (0, 1, 0), is allowed: its Kane energy 2|p|²/m is 1.56 eV, as a mean over polarisations (2.4 along a, 0.00 along b and 2.2 along c). That is summed over the 2 transitions within about 0.03 eV of the lowest.", "Some polarisation reaches 1 per μm at 2.48 eV, and at 2.71 eV all of them do, a spread of 0.23 eV. By axis, it is first reached at 2.48 eV along a, 2.71 eV along b and 2.49 eV along c.", "Up to 9 eV, the mean ε₂, smoothed by 0.1 eV, has peaks of 8.9 at 3.6 eV, 7.6 at 4.4 eV, 7.8 at 5.8 eV and 7.6 at 7.4 eV.", "The mean index rises by 0.3306 from 656 to 486 nm, for an Abbe number of 5.3, which doesn't count, since the crystal absorbs at or near those wavelengths.", "Sunlight (AM1.5G) offers 15.0 mA/cm² above the band gap of 1.98 eV, of which a film 500 nm thick on a mirror, with no reflection at its front, absorbs 6.1 by direct transitions. With only the radiative loss of a perfect absorber with that gap, a film's efficiency would be 9.4%. With so indirect a gap a real film also absorbs with a phonon's help, as silicon does, and could be far more efficient.", "Spin–orbit coupling, which is left out, narrows the least direct gap by 0.08 eV, and may move the onsets by as much."]}, "run_times": {"this_property": ["HSE06 single point with band energies (9 atoms, 36 k-points, bands at 3 k-points): 52 s on 16 vCPUs (Intel Xeon).", "r²SCAN+rVV10 single point with independent-particle optics (9 atoms, 75 k-points, 130 bands, k·p interpolation between the k-points): 1.8 min on 4 vCPUs (Intel Xeon).", "r²SCAN+rVV10 single point with independent-particle optics (9 atoms, 75 k-points, 1 k-point for the optics, 24 empty bands): 74 s on 4 vCPUs (Intel Xeon).", "Together these used 26 vCPU-minutes."]}}